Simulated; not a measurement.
{"formula": "CaTb2Te4", "space_group": "P2/m", "property": "relaxed structure and formation energy", "method": {"name": "r²SCAN+rVV10", "program": "our DFT code"}, "notes": ["A learned potential took the relaxation's first steps, and DFT finished it. No distortion of lower symmetry was looked for, except any that an order of spins or orbitals brings, so the crystal may be unstable against one.", "The values with spin–orbit coupling rest on a further run, with no atom moved. All the others leave it out. In our tests on six compounds, our DFT code and VASP differed by 0.01 eV per atom on average in the coupling's effect on the formation energy.", "The hull is built from a list of measured and predicted phases of these elements, in the same method. Most of those were relaxed by a learned potential and then loosely by DFT, which in a few left the potential's cell as it was.", "A label such as Tb1 counts that element's sites, in the structure's order.", "Tb is calculated as trivalent, with its 4f electrons held in the core, so their moment and levels are left out. Its PAW file is pslibrary's, regenerated with an added f projector that was set by agreement with VASP.", "Holding 4f in the core leaves false steps in formation energy from one lanthanide to the next. The energy above the hull mostly cancels these steps. A frozen 4f shell overstates the lanthanides' contraction. In our r²SCAN tests against measured cells, insulators' volumes were typically 2% too large with Pr or Nd and 1 to 2% too small with Dy to Tm, against 0.5% too large with Y, La or Lu.", "Without spin–orbit coupling, a narrow gap in r²SCAN+rVV10 of a compound of Sb, Te, Hg or Tl can be too wide as well as too narrow.", "With spin–orbit coupling a gap in r²SCAN+rVV10 is usually too narrow, so it needn't be nearer the real one than the gap without.", "Its values with spin–orbit coupling are our DFT code's without it, plus the changes that VASP finds in r²SCAN, since our DFT code can't add it with our PAW files that hold 4f electrons in the core."], "values": {"formation_energy_eV_per_atom": -1.739, "energy_above_hull_meV_per_atom": 14, "band_gap_eV": 0.81, "gap_is_direct": true, "least_direct_gap_eV": 0.81, "density_g_per_cm3": 6.01, "volume_Å3_per_atom": 34.25, "magnetic_order_without_4f_moments": "none", "formation_energy_with_spin_orbit_eV_per_atom": -1.723, "band_gap_with_spin_orbit_eV": 0.51, "least_direct_gap_with_spin_orbit_eV": 0.51, "dimensions_of_bonding": 3, "is_polar": false, "nearest_neighbours_Å": {"Tb–Te": 3.03, "Ca–Te": 3.11}, "neighbours": {"Ca": "6 Te (2 at 3.11 and 4 at 3.16 Å) [CaTe₆ octahedron]", "Tb1": "6 Te (4 at 3.09 and 2 at 3.12 Å) [TbTe₆ octahedron]", "Tb2": "6 Te (2 at 3.03 and 4 at 3.09 Å) [TbTe₆ octahedron]", "Te1": "3 Tb (1 at 3.03 and 2 at 3.09 Å) and 1 Ca at 3.11 Å", "Te2": "3 Tb (2 at 3.09 and 1 at 3.12 Å) and 2 Ca at 3.16 Å"}, "lowest_mixture_of_other_formulas": [{"formula": "Tb2Te3", "space_group": "Fddd", "share_of_atoms": 0.714, "formation_energy_eV_per_atom": -1.684, "structure_is_from": "the Materials Project"}, {"formula": "CaTe", "space_group": "Fm-3m", "share_of_atoms": 0.286, "formation_energy_eV_per_atom": -1.927, "structure_is_from": "the Materials Project"}], "energy_above_that_mixture_meV_per_atom": 14}, "structure": {"cell": {"a": 7.511, "b": 4.389, "c": 7.654, "beta": 108.13}, "sites": [["Ca", "1a", 0, 0, 0], ["Tb", "1f", 0, 0.5, 0.5], ["Tb", "1g", 0.5, 0, 0.5], ["Te", "2m", 0.2475, 0, 0.7415], ["Te", "2n", 0.2597, 0.5, 0.2522]], "relaxed_in": "r²SCAN+rVV10", "before_relaxation": {"source": "a calculated one, made by putting other elements into a structure from the Materials Project or the Crystallography Open Database and relaxing it with the learned potential PET-OMat", "space_group": "P2/m", "cell": {"a": 7.566, "b": 4.43, "c": 7.755, "beta": 108.02}, "sites": [["Ca", "1a", 0, 0, 0], ["Tb", "1f", 0, 0.5, 0.5], ["Tb", "1g", 0.5, 0, 0.5], ["Te", "2m", 0.2454, 0, 0.7385], ["Te", "2n", 0.26, 0.5, 0.2539]]}}, "notes_on_the_results": {"notes": ["Through its 6 Te, Ca shares edges with 2 Ca and 6 Tb, and corners with 6 Tb. Through its 6 Te, Tb1 shares edges with 4 Ca and 6 Tb. Through its 6 Te, Tb2 shares edges with 2 Ca and 6 Tb, and corners with 6 Ca.", "The formation energy is relative to fcc Ca, hcp Tb (taken without spin, though weak 5d moments would lower that metal by about 20 meV per atom in r²SCAN with 4f frozen) and trigonal Te.", "Learned potentials relaxed some other structures of this formula and put them higher, and DFT didn't calculate them, so one may still be lower. The nearest are in space groups Pnma and I-42d, and are estimated to lie about 25 and 40 meV per atom higher.", "The relaxed crystal is itself among the listed phases, one built by analogy with a form of CaY₂Te₄.", "No moments survive from a start with parallel spins.", "The band gap is direct, at Γ.", "In VASP's r²SCAN, the gap with spin–orbit coupling is 0.54 eV, against 0.84 eV without it. Its band edges weren't searched for again with spin–orbit coupling, so its gap with that may be too wide."], "on_the_method": {"known_error": "On compounds with a large volume per atom in our tests, it missed measured formation enthalpies by 0.06 eV per atom and volumes by 1.7% on average. Its competing phases and elements may have used any of our builds. Put on one zero, their energies agreed within 0.13 meV per atom in nine of ten, but about one magnetic run in fifty ended in another state."}}, "run_times": {"relaxation_and_ground_state": ["The learned potential PET-OMat, first guess at the structure, which DFT may not use (7 atoms): 8 s on 4 vCPUs (AMD EPYC).", "Our DFT code, r²SCAN+rVV10 single point, 3 runs (7 atoms): from 7 s (36 k-points, spin-polarised) to 12 s (192 k-points) on 4 vCPUs (AMD EPYC), summing to 29 s.", "Our DFT code, r²SCAN+rVV10 relaxation (7 atoms, 80 k-points, 5 steps): 7 s on 16 vCPUs (AMD EPYC).", "Our DFT code, r²SCAN+rVV10 single point with band energies (7 atoms, 96 k-points, bands at 134 k-points): 6 s on 16 vCPUs (AMD EPYC).", "Our DFT code, r²SCAN+rVV10 single point with band energies (7 atoms, 96 k-points, bands at 5 k-points): 7 s on 4 vCPUs (AMD EPYC)."]}}